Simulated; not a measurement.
{"formula": "CsMnFe2Br8", "space_group": "Cm", "property": "effective masses", "method": {"name": "r²SCAN+U+rVV10 without spin–orbit coupling or phonons, as the bare bands' conductivity masses, averaged over each edge's carriers at 300 K", "program": "The DFT code and BoltzTraP2 26.3.1"}, "notes": ["A carrier's mass is the harmonic mean over directions.", "The distance to the next band is the least at one k-point, among the states within 0.1 eV of the edge.", "A density-of-states mass is that of one band with both spins which would hold as many carriers.", "The moments are held in their order, which a real crystal may have lost at 300 K. Another order, even of nearly the same energy, can halve or double a heavy mass.", "Values are capped at 50 mₑ. A heavier mass is only rough, and the interpolation's noise can make it far too light.", "These masses can depend strongly on the U, and with the same U two codes differed by a quarter in one of our tests. Real carriers in such a crystal may hop as small polarons, which are left out.", "Coordinates of k are in the reciprocal axes of the conventional cell.", "The remaining notes are on the crystal's structure and ground state.", "In our tests on five chlorides and bromides, the gap in r²SCAN with a U was up to 1.5 eV too narrow.", "r²SCAN+U+rVV10 can choose the wrong magnetic order, or give one to a crystal that really has none.", "With a U, an order of the d orbitals can distort a crystal far more than it really does."], "caution": "Some of these results are doubtful; see the notes after them.", "values": {"electron_mass_mₑ": 7.0, "electron_masses_by_direction_mₑ": {"along b": 2.7, "along a": 16, "normal to the ab plane": "over 50"}, "electron_density_of_states_mass_mₑ": 7.5, "effective_density_of_conduction_states_at_300_K_per_cm3": 5.2e+20, "conduction_bottom_at": "near k = (0.03, 0.55, −0.03)", "distance_to_the_next_conduction_band_of_its_spin_eV": 0.08, "distance_to_the_conduction_bottom_of_the_other_spin_eV": 2.57, "hole_mass_mₑ": 8.8, "hole_masses_by_direction_mₑ": {"along b": 3.3, "along a": 27, "normal to the ab plane": "over 50"}, "hole_density_of_states_mass_mₑ": 7.4, "effective_density_of_valence_states_at_300_K_per_cm3": 5.1e+20, "valence_top_at": "near k = (0.03, 0.55, −0.03)", "distance_to_the_next_valence_band_of_its_spin_eV": 0.52, "distance_to_the_valence_top_of_the_other_spin_eV": 0.49}, "structure": {"cell": {"a": 10.79, "b": 7.478, "c": 9.923, "beta": 101.03}, "sites": [["Cs", "2a", 0, 0, 0], ["Mn", "2a", 0.0091, 0, 0.523], ["Fe", "2a", 0.3807, 0, 0.7155], ["Fe", "2a", 0.6002, 0, 0.3054], ["Br", "2a", 0.2413, 0, 0.4902], ["Br", "2a", 0.3284, 0, 0.9396], ["Br", "2a", 0.6782, 0, 0.102], ["Br", "2a", 0.7564, 0, 0.5072], ["Br", "4b", 0.0382, 0.2528, 0.7066], ["Br", "4b", 0.4638, 0.2497, 0.3073]], "relaxed_in": "r²SCAN+U+rVV10 (U = 1.7 eV on Mn and 2.5 eV on Fe)", "starting_structure": "a calculated one from the Alexandria database"}, "ground_state": {"method": "r²SCAN+U+rVV10", "program": "dft", "energy_above_hull_meV_per_atom": 72, "magnetic_order": "ferrimagnetic", "kind_of_order_is_decided_in_this_method": false}, "notes_on_the_results": {"notes": ["Electrons, whose edge lies at a point near k = (0.03, 0.55, −0.03): 2.72 mₑ along b, 16.5 along a and 410 normal to the ab plane, with a harmonic mean of 6.96. Their density-of-states mass, that of one band with both spins which would hold as many carriers as all their valleys do, is 7.53 mₑ. At the edge's own wavevector, the next band of its spin lies 0.23 eV higher. Among the states within 0.1 eV of the edge, that vertical distance falls to about 0.08 eV. The other spin's edge lies about 2.57 eV higher.", "Holes, whose edge lies at a point near k = (0.03, 0.55, −0.03): 3.34 mₑ along b, 27.2 along a and 180 normal to the ab plane, with a harmonic mean of 8.77. Their density-of-states mass, that of one band with both spins which would hold as many carriers as all their valleys do, is 7.40 mₑ. At the edge's own wavevector, the next band of its spin lies 0.77 eV lower. Among the states within 0.1 eV of the edge, that vertical distance falls to about 0.52 eV. The other spin's edge lies about 0.49 eV lower.", "The remaining notes are on the crystal's structure and ground state.", "The crystal's relaxation began in space group C2/m with 12 atoms in the primitive cell, and didn't keep that symmetry.", "The magnetic order is undecided, since the lowest states are too close to rank with confidence."], "on_the_method": {"known_error": "We have no test on magnets or on bands as narrow as its electrons' and holes', whose masses depend strongly on the functional and the U, and whose real carriers often hop as small polarons."}}, "run_times": {"this_property": ["r²SCAN+U+rVV10 single point with band energies, 5 runs (12 atoms, 112 k-points, spin-polarised): from 35 s (bands at 2 k-points) to 1.9 min (bands at 320 k-points) on 16 vCPUs (Intel Xeon), summing to 6.5 min.", "BoltzTraP2, band interpolation and Boltzmann transport (12 atoms, 7 bands, 353 irreducible k-points): 3 s on 4 vCPUs (AMD EPYC).", "Together these used 1.7 vCPU-hours."]}}